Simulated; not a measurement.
{"material": "YRh₅ on GaAs(110)", "family": "metallic compounds on III–V and II–VI semiconductors", "design": {"semiconductor": "GaAs", "face": "(110)", "contact": "YRh5"}, "name": "YRh₅ on GaAs(110)", "semiconductor": "GaAs", "semiconductor_face": "(110)", "contact": "YRh5", "contact_structure": "relaxed from COD 1523668", "contact_space_group": "P6/mmm", "spin": "none, so any magnetic order is left out", "terminating_element": null, "segregated_element": null, "method": "Periodic cells of alternating semiconductor and contact, each with two interfaces and its own orientation of the contact, which takes the strain. The learned potential PET-MAD chose each cell's endings and arrangement. Our DFT code then relaxed all but the semiconductor's middle in r²SCAN (PAW, 480 eV). A barrier joins r²SCAN's Fermi level to the bulk's HSE06 band edges through the electrostatic potential in that middle, with spin–orbit coupling in the valence edge. It and the interface energy are means of the cell's two interfaces. The interface energy is against the bulk semiconductor and the strained contact, whose strain energy is the learned potential's, at the chemical potentials given, which are in the middle of any range that is left free, and against the pure element for any added atoms. That with no reservoir has each cell at the potentials that favour it least, of those that the two crystals allow. A relaxation has settled once its forces are under 0.12 eV/Å and the next step promises under 0.03 eV, or once they are under 0.35 eV/Å and two steps have gained under 0.03 eV.", "check_against_measurements": {"summary": "This method failed its comparison with measurements on such contacts. Against 47 published barriers of cleanly laid contacts on III–V crystals, nearly all pure metals and two on an antimony-covered face, it was 0.30 eV off (root mean square), and 0.19 eV too low on average. The difference between two contacts on one crystal was 0.22 eV off, which is worse than the 0.17 eV of predicting none, though the difference between two semiconductors under one metal did beat that. These compounds, the ordered alloys and interface energies are unchecked. So these values are this method's, and aren't known to be a real contact's.", "properties": {}}, "notes": ["arsenic's chemical potential is against its layers as r²SCAN relaxed them, which lie much further apart than in grey arsenic", "every interface is clean and at 0 K; the search lets the outer 3 to 4 Å of each crystal mix, which for a reactive metal can take up most or all of the contact, as that may be only 11 Å thick", "the search is short and can miss the lowest arrangement, and the barriers have no image lowering or band bending", "the k-mesh is shifted to leave out the zone's centre, so states at a band's very edge aren't sampled; a negative barrier means that the Fermi level lies in the band, and its size is rough", "VASP supplied the band edges' small steps from the k-mesh to the true extrema, and the spin–orbit shift"], "caution": "Some of these results are doubtful; see the notes after them.", "electron_barrier_eV": 0.7, "hole_barrier_eV": 0.52, "hse06_band_gap_eV": 1.23, "interface_energy_J_per_m2": -0.53, "interface_energy_with_no_reservoir_J_per_m2": -0.19, "values_are": "means over the cells", "cells_without_a_result": 0, "barrier_standard_error_eV": 0.1, "barrier_standard_error_is": "from the 0.14 eV by which such a contact's cells usually scatter", "chemical_potentials_against_the_elements_eV": {"Ga": -0.45, "As": -0.45, "Y": -0.98, "Rh": -0.2}, "cells": [{"contact_face": "(11-21)", "contact_strains_percent": [4.6, -3.4], "area_angstrom2": 91.0, "formula": "As56Ga55Rh53Y14", "electron_barrier_eV": 0.8, "hole_barrier_eV": 0.43, "interface_energy_J_per_m2": -0.68, "k_mesh": [4, 2, 1], "largest_force_eV_per_angstrom": 0.049, "relaxation_settled": true, "thickest_mixed_layer_angstrom": 3.7, "contact_atoms": 67, "contact_atoms_over_3.6_angstrom_from_the_semiconductors": 24, "structure_from_the_learned_potential": {"lattice_angstrom": [[4.01, 5.671, 0.0], [-12.029, 5.671, 0.0], [-3.937, 3.902, 39.129]], "species": ["Y", "Y", "Rh", "Rh", "Rh", "Rh", "Rh", "Rh", "Rh", "Rh", "Ga", "Rh", "Y", "As", "Y", "Rh", "Ga", "Ga", "Rh", "As", "Ga", "As", "Rh", "Rh", "As", "Rh", "Rh", "Y", "Rh", "Rh", "As", "As", "As", "As", "Ga", "Ga", "Ga", "Ga", "Ga", "Ga", "Ga", "Ga", "As", "As", "As", "As", "Ga", "As", "Ga", "As", "Ga", "As", "Ga", "As", "Ga", "As", "Ga", "As", "Ga", "As", "Ga", "As", "Ga", "As", "Ga", "As", "Ga", "As", "Ga", "As", "Ga", "As", "Ga", "As", "Ga", "As", "Ga", "As", "Ga", "As", "Ga", "As", "Ga", "As", "Ga", "As", "Ga", "As", "Ga", "As", "Ga", "As", "Ga", "As", "Ga", "As", "Ga", "As", "Ga", "As", "Ga", "As", "As", "As", "As", "As", "Ga", "Ga", "Ga", "Ga", "Ga", "Ga", "Ga", "Ga", "As", "As", "As", "As", "As", "As", "As", "As", "Rh", "Ga", "Ga", "Ga", "Y", "Rh", "Ga", "Rh", "Rh", "Rh", "Ga", "Rh", "As", "As", "As", "Ga", "Y", "As", "Y", "Ga", "Rh", "Rh", "Rh", "Rh", "Rh", "Rh", "Rh", "Rh", "Y", "Y", "Rh", "Rh", "Rh", "Rh", "Y", "Y", "Rh", "Rh", "Rh", "Rh", "Rh", "Rh", "Rh", "Rh", "Rh", "Rh", "Y", "Y", "Rh", "Rh", "Rh", "Rh", "Rh", "Rh", "Rh", "Rh"], "cartesian_positions_angstrom": [[-3.545, 4.785, -16.183], [-10.652, 7.188, -15.803], [-7.754, 6.532, -15.774], [-2.319, 7.465, -15.604], [1.111, 4.338, -15.147], [-1.33, 3.103, -15.583], [-3.77, 1.901, -15.5], [-5.028, 7.183, -15.451], [-8.153, 10.093, -15.424], [-9.427, 4.473, -14.995], [-6.828, 8.15, -14.112], [-1.11, 5.564, -14.243], [-6.402, 4.892, -14.157], [-0.489, 3.364, -13.348], [1.864, 6.482, -13.489], [-3.177, 3.801, -13.531], [-3.411, 6.454, -13.559], [-11.203, 5.461, -13.335], [-8.956, 6.616, -13.36], [-9.307, 8.963, -13.682], [-1.012, 7.818, -13.282], [-4.761, 9.624, -12.613], [-5.323, 7.283, -12.303], [-0.009, 1.561, -11.704], [-4.795, 4.636, -11.801], [-2.719, 8.738, -11.729], [-7.887, 8.554, -11.644], [-1.92, 4.332, -11.044], [-10.104, 5.291, -11.119], [1.408, 3.948, -11.768], [-1.89, 1.716, -10.074], [-9.875, 7.635, -10.455], [-1.893, 7.13, -10.077], [-6.462, 7.18, -10.098], [-7.761, 5.039, -10.224], [-8.576, 10.712, -10.607], [0.517, 5.63, -10.164], [-4.182, 6.142, -9.88], [-1.942, 2.927, -7.934], [-6.128, 8.532, -8.002], [-1.961, 8.471, -8.002], [-9.948, 8.522, -8.024], [-4.022, 4.333, -8.073], [-8.037, 4.143, -7.98], [0.082, 4.322, -8.046], [-8.039, 10.063, -8.126], [-8.019, 5.671, -6.015], [-6.015, 7.088, -6.015], [-4.01, 5.671, -6.015], [-2.005, 7.088, -6.015], [0.0, 0.0, -6.015], [-10.024, 7.088, -6.015], [0.0, 5.671, -6.015], [-2.005, 1.418, -6.015], [-6.015, 8.506, -4.01], [-8.019, 4.253, -4.01], [-6.015, 2.835, -4.01], [-4.01, 4.253, -4.01], [2.005, 2.835, -4.01], [-8.019, 9.924, -4.01], [-2.005, 2.835, -4.01], [0.0, 4.253, -4.01], [-8.019, 5.671, -2.005], [-6.015, 7.088, -2.005], [-4.01, 5.671, -2.005], [-2.005, 7.088, -2.005], [-12.029, 5.671, -2.005], [-10.024, 7.088, -2.005], [0.0, 5.671, -2.005], [-2.005, 1.418, -2.005], [-6.015, 8.506, 0.0], [-8.019, 4.253, 0.0], [-6.015, 2.835, 0.0], [-4.01, 4.253, 0.0], [2.005, 2.835, 0.0], [-8.019, 9.924, 0.0], [-2.005, 2.835, 0.0], [0.0, 4.253, 0.0], [-8.019, 5.671, 2.005], [-6.015, 7.088, 2.005], [-4.01, 5.671, 2.005], [-2.005, 7.088, 2.005], [0.0, 0.0, 2.005], [-10.024, 7.088, 2.005], [0.0, 5.671, 2.005], [-2.005, 1.418, 2.005], [-6.015, 8.506, 4.01], [-8.019, 4.253, 4.01], [-6.015, 2.835, 4.01], [-4.01, 4.253, 4.01], [-10.024, 8.506, 4.01], [-8.019, 9.924, 4.01], [-2.005, 2.835, 4.01], [0.0, 4.253, 4.01], [-8.019, 5.671, 6.015], [-6.015, 7.088, 6.015], [-4.01, 5.671, 6.015], [-2.005, 7.088, 6.015], [0.0, 0.0, 6.015], [-10.024, 7.088, 6.015], [0.0, 5.671, 6.015], [-2.005, 1.418, 6.015], [-0.012, 4.213, 7.964], [-8.034, 4.209, 7.955], [-8.037, 9.933, 8.019], [-3.985, 4.252, 8.035], [-1.988, 8.523, 8.044], [-6.049, 8.513, 7.995], [-2.012, 2.791, 8.079], [-10.021, 8.491, 8.056], [-8.031, 5.679, 9.863], [0.05, 5.616, 9.928], [-4.013, 5.764, 9.959], [-8.02, 11.336, 10.021], [-1.973, 7.17, 10.123], [-2.006, 1.453, 10.171], [-6.053, 7.189, 10.048], [-10.016, 7.122, 10.158], [-4.438, 9.842, 11.796], [-0.048, 4.067, 11.86], [-7.873, 10.059, 12.122], [-3.485, 4.776, 12.256], [-2.056, 2.71, 12.302], [-0.144, 7.153, 12.478], [-2.701, 8.205, 12.398], [-9.959, 8.462, 12.484], [-6.309, 6.03, 12.529], [-9.793, 5.841, 12.974], [-0.313, 1.05, 13.082], [-1.317, 5.241, 13.56], [-4.814, 3.578, 13.871], [-3.854, 6.435, 14.048], [-8.501, 6.851, 14.808], [-10.842, 7.665, 14.948], [-1.777, 7.274, 14.883], [2.728, 4.164, 15.007], [-5.962, 7.613, 14.943], [-6.745, 10.603, 14.985], [-3.875, 9.511, 14.95], [-0.292, 3.861, 15.128], [1.332, 6.839, 15.143], [-4.736, 4.963, 15.932], [-6.933, 5.997, 16.593], [3.663, 5.757, 16.697], [1.307, 4.241, 16.968], [-4.421, 7.226, 16.93], [-9.643, 5.944, 16.94], [-1.992, 8.55, 16.858], [-3.434, 3.205, 17.024], [-0.836, 2.598, 16.986], [-1.678, 5.595, 17.398], [-7.679, 8.674, 17.339], [-4.184, 9.662, 17.904], [1.401, 6.595, 18.004], [-6.259, 10.482, 19.258], [-0.439, 7.785, 19.259], [0.919, 1.902, 19.202], [-5.329, 4.882, 19.042], [2.969, 4.948, 19.158], [-3.032, 7.719, 19.149], [-8.057, 6.294, 19.05], [-1.98, 3.259, 19.165], [-5.628, 7.785, 19.225], [0.391, 4.636, 19.496], [-7.89, 8.621, 20.211], [-1.873, 5.665, 20.246], [2.047, 3.993, 21.498], [-4.132, 6.526, 21.205], [1.477, 6.762, 21.38], [-4.298, 9.546, 21.345], [-1.052, 3.604, 21.506], [-6.7, 6.467, 21.269], [-7.702, 11.116, 21.343], [-1.749, 7.908, 21.542], [-9.344, 6.685, 21.325], [-3.64, 3.774, 21.162], [0.636, 2.088, 22.534], [-5.579, 4.59, 22.654]]}, "structure_relaxed_in_r2scan": {"lattice_angstrom": [[4.01, 5.671, 0.0], [-12.029, 5.671, 0.0], [-3.933, 3.936, 39.162]], "species": ["Y", "Y", "Rh", "Rh", "Rh", "Rh", "Rh", "Rh", "Rh", "Rh", "Ga", "Rh", "Y", "As", "Y", "Rh", "Ga", "Ga", "Rh", "As", "Ga", "As", "Rh", "Rh", "As", "Rh", "Rh", "Y", "Rh", "Rh", "As", "As", "As", "As", "Ga", "Ga", "Ga", "Ga", "Ga", "Ga", "Ga", "Ga", "As", "As", "As", "As", "Ga", "As", "Ga", "As", "Ga", "As", "Ga", "As", "Ga", "As", "Ga", "As", "Ga", "As", "Ga", "As", "Ga", "As", "Ga", "As", "Ga", "As", "Ga", "As", "Ga", "As", "Ga", "As", "Ga", "As", "Ga", "As", "Ga", "As", "Ga", "As", "Ga", "As", "Ga", "As", "Ga", "As", "Ga", "As", "Ga", "As", "Ga", "As", "Ga", "As", "Ga", "As", "Ga", "As", "Ga", "As", "As", "As", "As", "As", "Ga", "Ga", "Ga", "Ga", "Ga", "Ga", "Ga", "Ga", "As", "As", "As", "As", "As", "As", "As", "As", "Rh", "Ga", "Ga", "Ga", "Y", "Rh", "Ga", "Rh", "Rh", "Rh", "Ga", "Rh", "As", "As", "As", "Ga", "Y", "As", "Y", "Ga", "Rh", "Rh", "Rh", "Rh", "Rh", "Rh", "Rh", "Rh", "Y", "Y", "Rh", "Rh", "Rh", "Rh", "Y", "Y", "Rh", "Rh", "Rh", "Rh", "Rh", "Rh", "Rh", "Rh", "Rh", "Rh", "Y", "Y", "Rh", "Rh", "Rh", "Rh", "Rh", "Rh", "Rh", "Rh"], "cartesian_positions_angstrom": [[-3.558, 4.738, -16.196], [-10.573, 7.247, -15.86], [-7.716, 6.46, -15.836], [-2.299, 7.38, -15.676], [1.155, 4.359, -15.104], [-1.35, 3.062, -15.583], [-3.762, 1.858, -15.471], [-5.008, 7.079, -15.471], [-8.148, 10.182, -15.382], [-9.417, 4.5, -15.013], [-6.8, 8.151, -14.217], [-1.104, 5.538, -14.156], [-6.419, 4.825, -14.178], [-0.391, 3.332, -13.411], [1.883, 6.501, -13.455], [-3.237, 3.81, -13.572], [-3.426, 6.477, -13.579], [-11.17, 5.595, -13.357], [-8.846, 6.601, -13.403], [-9.234, 8.972, -13.655], [-1.05, 7.804, -13.297], [-4.794, 9.595, -12.635], [-5.391, 7.234, -12.338], [-0.078, 1.611, -11.678], [-4.842, 4.612, -11.807], [-2.77, 8.662, -11.741], [-7.91, 8.514, -11.602], [-1.92, 4.313, -11.157], [-10.079, 5.346, -11.156], [1.412, 3.987, -11.781], [-1.981, 1.732, -10.087], [-9.93, 7.692, -10.463], [-1.899, 7.077, -10.053], [-6.434, 7.151, -10.082], [-7.757, 5.043, -10.252], [-8.565, 10.742, -10.583], [0.493, 5.584, -10.11], [-4.169, 6.073, -9.852], [-1.953, 2.914, -7.948], [-6.113, 8.527, -8.01], [-1.965, 8.454, -8.015], [-9.956, 8.515, -8.028], [-4.032, 4.316, -8.038], [-8.031, 4.146, -7.978], [0.068, 4.296, -8.006], [-8.036, 10.048, -8.116], [-8.019, 5.671, -6.015], [-6.015, 7.088, -6.015], [-4.01, 5.671, -6.015], [-2.005, 7.088, -6.015], [0.0, 0.0, -6.015], [-10.024, 7.088, -6.015], [0.0, 5.671, -6.015], [-2.005, 1.418, -6.015], [-6.015, 8.506, -4.01], [-8.019, 4.253, -4.01], [-6.015, 2.835, -4.01], [-4.01, 4.253, -4.01], [2.005, 2.835, -4.01], [-8.019, 9.924, -4.01], [-2.005, 2.835, -4.01], [0.0, 4.253, -4.01], [-8.019, 5.671, -2.005], [-6.015, 7.088, -2.005], [-4.01, 5.671, -2.005], [-2.005, 7.088, -2.005], [-12.029, 5.671, -2.005], [-10.024, 7.088, -2.005], [0.0, 5.671, -2.005], [-2.005, 1.418, -2.005], [-6.015, 8.506, 0.0], [-8.019, 4.253, 0.0], [-6.015, 2.835, 0.0], [-4.01, 4.253, 0.0], [2.005, 2.835, 0.0], [-8.019, 9.924, 0.0], [-2.005, 2.835, 0.0], [0.0, 4.253, 0.0], [-8.019, 5.671, 2.005], [-6.015, 7.088, 2.005], [-4.01, 5.671, 2.005], [-2.005, 7.088, 2.005], [0.0, 0.0, 2.005], [-10.024, 7.088, 2.005], [0.0, 5.671, 2.005], [-2.005, 1.418, 2.005], [-6.015, 8.506, 4.01], [-8.019, 4.253, 4.01], [-6.015, 2.835, 4.01], [-4.01, 4.253, 4.01], [-10.024, 8.506, 4.01], [-8.019, 9.924, 4.01], [-2.005, 2.835, 4.01], [0.0, 4.253, 4.01], [-8.019, 5.671, 6.015], [-6.015, 7.088, 6.015], [-4.01, 5.671, 6.015], [-2.005, 7.088, 6.015], [0.0, 0.0, 6.015], [-10.024, 7.088, 6.015], [0.0, 5.671, 6.015], [-2.005, 1.418, 6.015], [-0.006, 4.222, 7.958], [-8.024, 4.192, 7.94], [-8.025, 9.922, 8.002], [-3.976, 4.268, 8.034], [-1.97, 8.525, 8.036], [-6.037, 8.492, 8.005], [-2.014, 2.808, 8.068], [-10.018, 8.49, 8.061], [-8.014, 5.645, 9.854], [0.063, 5.637, 9.919], [-3.979, 5.753, 9.984], [-7.996, 11.346, 9.984], [-1.962, 7.19, 10.127], [-1.986, 1.458, 10.136], [-6.031, 7.147, 10.055], [-9.985, 7.112, 10.122], [-4.48, 9.822, 11.782], [-0.023, 4.099, 11.853], [-7.867, 10.098, 12.091], [-3.483, 4.808, 12.279], [-2.076, 2.707, 12.284], [-0.106, 7.084, 12.473], [-2.626, 8.327, 12.404], [-9.966, 8.47, 12.504], [-6.374, 6.032, 12.551], [-9.734, 5.904, 12.961], [-0.325, 1.055, 13.027], [-1.32, 5.232, 13.575], [-4.744, 3.541, 13.898], [-3.852, 6.421, 14.062], [-8.558, 6.906, 14.862], [-10.971, 7.61, 14.958], [-1.813, 7.286, 14.867], [2.747, 4.068, 15.069], [-5.944, 7.555, 14.935], [-6.807, 10.666, 14.916], [-3.955, 9.536, 15.02], [-0.292, 3.874, 15.157], [1.374, 6.846, 15.128], [-4.746, 4.971, 15.937], [-6.966, 6.011, 16.59], [3.634, 5.756, 16.722], [1.284, 4.264, 16.97], [-4.455, 7.232, 16.962], [-9.682, 5.863, 16.93], [-2.031, 8.545, 16.834], [-3.489, 3.169, 17.032], [-0.898, 2.597, 16.981], [-1.718, 5.585, 17.397], [-7.476, 8.745, 17.327], [-4.156, 9.66, 17.997], [1.389, 6.591, 18.045], [-6.217, 10.51, 19.334], [-0.419, 7.773, 19.321], [0.869, 1.906, 19.172], [-5.308, 4.876, 19.053], [3.01, 4.969, 19.158], [-2.985, 7.71, 19.179], [-8.024, 6.314, 19.031], [-2.016, 3.301, 19.175], [-5.595, 7.79, 19.302], [0.385, 4.595, 19.529], [-7.872, 8.631, 20.209], [-1.86, 5.652, 20.279], [2.059, 3.933, 21.48], [-4.162, 6.522, 21.218], [1.467, 6.737, 21.411], [-4.281, 9.53, 21.391], [-1.083, 3.577, 21.541], [-6.742, 6.469, 21.278], [-7.731, 11.12, 21.364], [-1.795, 7.92, 21.564], [-9.384, 6.691, 21.26], [-3.65, 3.761, 21.21], [0.619, 2.061, 22.552], [-5.59, 4.624, 22.616]]}}, {"contact_face": "(10-10)", "contact_strains_percent": [3.5, -1.2], "area_angstrom2": 91.0, "formula": "As51Ga50Rh72Y18", "electron_barrier_eV": 0.61, "hole_barrier_eV": 0.62, "interface_energy_J_per_m2": -0.38, "rough_electron_barriers_at_the_semiconductors_upper_and_lower_faces_from_the_field_in_its_middle_eV": [0.78, 0.43], "k_mesh": [4, 2, 1], "largest_force_eV_per_angstrom": 0.136, "relaxation_settled": true, "thickest_mixed_layer_angstrom": 4.8, "contact_atoms": 90, "contact_atoms_over_3.6_angstrom_from_the_semiconductors": 49, "structure_from_the_learned_potential": {"lattice_angstrom": [[4.01, 5.671, 0.0], [-12.029, 5.671, 0.0], [3.965, -3.101, 41.212]], "species": ["Rh", "Rh", "Rh", "Rh", "Rh", "Rh", "Rh", "Rh", "Rh", "Rh", "Rh", "Rh", "Rh", "Rh", "Rh", "Rh", "Y", "Y", "Y", "As", "Y", "Ga", "Ga", "Rh", "As", "As", "Rh", "Rh", "Rh", "As", "Ga", "As", "As", "Ga", "As", "Ga", "Ga", "Y", "Ga", "Ga", "Ga", "As", "Ga", "As", "As", "As", "Ga", "As", "Ga", "As", "Ga", "As", "Ga", "As", "Ga", "As", "Ga", "As", "Ga", "As", "Ga", "As", "Ga", "As", "Ga", "As", "Ga", "As", "Ga", "As", "Ga", "As", "Ga", "As", "Ga", "As", "Ga", "As", "Ga", "As", "Ga", "As", "Ga", "As", "Ga", "As", "Ga", "As", "Ga", "As", "Ga", "As", "Ga", "As", "Ga", "As", "Ga", "As", "Ga", "As", "Ga", "As", "As", "As", "As", "As", "Ga", "Ga", "Ga", "Ga", "Ga", "Y", "Ga", "As", "As", "As", "As", "Rh", "Rh", "Rh", "Ga", "Rh", "As", "Rh", "As", "Rh", "Rh", "Ga", "Ga", "As", "As", "Ga", "Rh", "Ga", "Rh", "Rh", "Rh", "Rh", "Ga", "Y", "Y", "Y", "Y", "Rh", "Rh", "Rh", "Rh", "Rh", "Rh", "Rh", "Rh", "Rh", "Rh", "Rh", "Rh", "Rh", "Rh", "Rh", "Rh", "Y", "Y", "Y", "Y", "Rh", "Rh", "Rh", "Rh", "Rh", "Rh", "Rh", "Rh", "Rh", "Rh", "Rh", "Rh", "Rh", "Rh", "Rh", "Rh", "Rh", "Rh", "Rh", "Rh", "Y", "Y", "Y", "Y", "Rh", "Rh", "Rh", "Rh"], "cartesian_positions_angstrom": [[-2.013, 6.909, -16.122], [-6.929, 5.494, -16.074], [-7.908, 9.72, -16.061], [-0.956, 2.627, -15.962], [-2.724, 4.447, -15.308], [-3.731, 8.714, -15.291], [2.393, 5.79, -15.235], [-11.16, 6.507, -15.236], [-8.674, 7.264, -15.191], [-5.205, 3.697, -15.277], [-6.17, 7.985, -15.166], [-0.278, 5.145, -15.153], [-3.309, 1.96, -14.492], [1.496, 3.34, -14.379], [-4.407, 6.219, -14.427], [-9.438, 4.743, -14.19], [-1.875, 7.053, -13.346], [-6.897, 5.466, -13.312], [-7.976, 9.699, -13.262], [1.058, 5.519, -13.172], [-0.843, 2.389, -13.089], [-9.976, 7.019, -13.058], [-3.952, 3.832, -13.112], [-5.416, 8.258, -12.441], [-4.264, 6.213, -12.063], [-9.351, 4.88, -11.653], [0.453, 7.172, -11.479], [-11.256, 6.368, -11.045], [-4.844, 4.164, -10.837], [1.58, 2.964, -10.565], [-2.385, 3.73, -10.722], [-6.806, 7.758, -10.472], [-1.624, 7.567, -10.279], [-0.11, 4.951, -10.482], [-1.482, 1.316, -10.109], [-7.092, 5.188, -10.259], [-8.333, 9.992, -10.282], [-4.161, 6.886, -9.425], [-10.143, 8.539, -8.006], [-6.148, 8.578, -8.048], [-1.798, 2.757, -8.029], [-3.874, 4.268, -8.17], [-5.848, 2.884, -7.956], [-7.966, 4.234, -8.109], [-0.004, 4.385, -8.02], [-8.103, 9.889, -7.882], [-8.019, 5.671, -6.015], [-6.015, 7.088, -6.015], [-4.01, 5.671, -6.015], [-2.005, 7.088, -6.015], [0.0, 0.0, -6.015], [-10.024, 7.088, -6.015], [0.0, 5.671, -6.015], [-2.005, 1.418, -6.015], [-6.015, 8.506, -4.01], [-8.019, 4.253, -4.01], [-6.015, 2.835, -4.01], [-4.01, 4.253, -4.01], [2.005, 2.835, -4.01], [-8.019, 9.924, -4.01], [-2.005, 2.835, -4.01], [0.0, 4.253, -4.01], [-8.019, 5.671, -2.005], [-6.015, 7.088, -2.005], [-4.01, 5.671, -2.005], [-2.005, 7.088, -2.005], [-12.029, 5.671, -2.005], [-10.024, 7.088, -2.005], [0.0, 5.671, -2.005], [-2.005, 1.418, -2.005], [-6.015, 8.506, 0.0], [-8.019, 4.253, 0.0], [-6.015, 2.835, 0.0], [-4.01, 4.253, 0.0], [2.005, 2.835, 0.0], [-8.019, 9.924, 0.0], [-2.005, 2.835, 0.0], [0.0, 4.253, 0.0], [-8.019, 5.671, 2.005], [-6.015, 7.088, 2.005], [-4.01, 5.671, 2.005], [-2.005, 7.088, 2.005], [0.0, 0.0, 2.005], [-10.024, 7.088, 2.005], [0.0, 5.671, 2.005], [-2.005, 1.418, 2.005], [-6.015, 8.506, 4.01], [-8.019, 4.253, 4.01], [-6.015, 2.835, 4.01], [-4.01, 4.253, 4.01], [-10.024, 8.506, 4.01], [-8.019, 9.924, 4.01], [-2.005, 2.835, 4.01], [0.0, 4.253, 4.01], [-8.019, 5.671, 6.015], [-6.015, 7.088, 6.015], [-4.01, 5.671, 6.015], [-2.005, 7.088, 6.015], [0.0, 0.0, 6.015], [-10.024, 7.088, 6.015], [0.0, 5.671, 6.015], [-2.005, 1.418, 6.015], [-8.032, 4.181, 7.94], [-4.017, 4.313, 8.045], [0.022, 4.421, 8.107], [-8.019, 10.024, 8.09], [-10.05, 8.593, 7.868], [-1.962, 2.98, 7.945], [-1.964, 8.509, 8.027], [-6.116, 8.502, 8.017], [-7.918, 5.34, 10.035], [2.106, 4.94, 10.144], [-3.758, 5.434, 10.259], [-2.084, 7.303, 10.188], [-5.601, 7.337, 10.167], [-10.39, 7.512, 10.194], [-2.303, 2.057, 10.249], [-9.628, 5.764, 11.655], [-0.204, 7.038, 11.706], [-6.316, 5.729, 11.866], [-0.399, 1.888, 11.805], [-2.224, 3.848, 11.94], [-7.757, 10.175, 12.065], [-5.745, 8.569, 12.219], [0.212, 4.633, 12.286], [-2.798, 8.284, 12.324], [1.916, 2.904, 12.386], [-4.718, 3.946, 12.432], [-7.934, 7.439, 12.818], [-2.007, 5.961, 13.129], [-8.119, 4.54, 13.01], [-4.536, 6.759, 13.577], [-11.5, 6.379, 13.719], [-2.897, 2.335, 13.697], [0.223, 5.894, 14.372], [-3.495, 4.622, 14.592], [-4.443, 8.88, 14.899], [-9.385, 7.337, 14.843], [2.616, 6.045, 15.219], [-7.371, 9.498, 14.999], [-0.356, 3.266, 14.962], [-1.668, 7.88, 15.235], [-6.721, 5.782, 15.333], [-2.889, 2.338, 16.203], [-4.061, 6.631, 16.284], [-9.269, 5.164, 16.509], [2.043, 3.85, 16.325], [-11.184, 6.857, 16.702], [0.13, 5.565, 16.979], [-4.822, 4.187, 17.053], [-5.889, 8.265, 17.086], [2.462, 6.226, 17.698], [-2.353, 4.87, 17.12], [-3.428, 9.074, 17.326], [-8.514, 7.577, 17.287], [-0.605, 3.046, 17.849], [-1.57, 7.319, 17.988], [-6.63, 5.888, 18.09], [-7.631, 10.139, 17.872], [1.896, 3.658, 19.304], [-3.14, 2.63, 19.279], [-4.065, 6.59, 19.315], [-9.106, 5.068, 19.396], [0.34, 1.021, 19.318], [-0.97, 5.193, 19.298], [-5.892, 3.829, 19.395], [-6.959, 8.115, 19.38], [-0.628, 3.031, 20.777], [-1.547, 7.299, 20.82], [-6.554, 5.912, 20.889], [-7.689, 10.148, 20.832], [-8.503, 7.571, 21.362], [2.504, 6.232, 21.202], [-2.464, 4.825, 21.403], [-3.467, 8.998, 21.385], [-11.014, 6.902, 21.77], [0.048, 5.444, 21.665], [-5.001, 4.051, 21.815], [-6.006, 8.378, 21.758], [1.989, 3.782, 22.244], [-3.102, 2.352, 22.209], [-4.177, 6.584, 22.275], [-9.077, 5.184, 22.295], [-7.538, 10.15, 23.784], [-0.539, 3.071, 23.699], [-1.499, 7.303, 23.797], [-6.555, 5.924, 23.856], [-9.434, 7.344, 23.742], [1.543, 5.959, 23.68], [-3.382, 4.528, 23.774], [-4.414, 8.779, 23.745]]}, "structure_relaxed_in_r2scan": {"lattice_angstrom": [[4.01, 5.671, 0.0], [-12.029, 5.671, 0.0], [4.064, -3.11, 41.25]], "species": ["Rh", "Rh", "Rh", "Rh", "Rh", "Rh", "Rh", "Rh", "Rh", "Rh", "Rh", "Rh", "Rh", "Rh", "Rh", "Rh", "Y", "Y", "Y", "As", "Y", "Ga", "Ga", "Rh", "As", "As", "Rh", "Rh", "Rh", "As", "Ga", "As", "As", "Ga", "As", "Ga", "Ga", "Y", "Ga", "Ga", "Ga", "As", "Ga", "As", "As", "As", "Ga", "As", "Ga", "As", "Ga", "As", "Ga", "As", "Ga", "As", "Ga", "As", "Ga", "As", "Ga", "As", "Ga", "As", "Ga", "As", "Ga", "As", "Ga", "As", "Ga", "As", "Ga", "As", "Ga", "As", "Ga", "As", "Ga", "As", "Ga", "As", "Ga", "As", "Ga", "As", "Ga", "As", "Ga", "As", "Ga", "As", "Ga", "As", "Ga", "As", "Ga", "As", "Ga", "As", "Ga", "As", "As", "As", "As", "As", "Ga", "Ga", "Ga", "Ga", "Ga", "Y", "Ga", "As", "As", "As", "As", "Rh", "Rh", "Rh", "Ga", "Rh", "As", "Rh", "As", "Rh", "Rh", "Ga", "Ga", "As", "As", "Ga", "Rh", "Ga", "Rh", "Rh", "Rh", "Rh", "Ga", "Y", "Y", "Y", "Y", "Rh", "Rh", "Rh", "Rh", "Rh", "Rh", "Rh", "Rh", "Rh", "Rh", "Rh", "Rh", "Rh", "Rh", "Rh", "Rh", "Y", "Y", "Y", "Y", "Rh", "Rh", "Rh", "Rh", "Rh", "Rh", "Rh", "Rh", "Rh", "Rh", "Rh", "Rh", "Rh", "Rh", "Rh", "Rh", "Rh", "Rh", "Rh", "Rh", "Y", "Y", "Y", "Y", "Rh", "Rh", "Rh", "Rh"], "cartesian_positions_angstrom": [[-2.081, 6.913, -15.893], [-6.987, 5.506, -16.192], [-7.903, 9.74, -15.888], [-1.032, 2.616, -16.106], [-2.771, 4.385, -15.343], [-3.797, 8.786, -15.143], [2.36, 5.802, -15.163], [-11.214, 6.588, -15.313], [-8.722, 7.228, -15.184], [-5.251, 3.764, -15.329], [-6.208, 7.912, -15.2], [-0.302, 5.067, -15.225], [-3.474, 1.917, -14.528], [1.485, 3.347, -14.409], [-4.334, 6.274, -14.383], [-9.624, 4.725, -14.18], [-2.034, 7.394, -13.129], [-6.945, 5.475, -13.411], [-8.064, 9.554, -13.128], [0.919, 5.516, -13.223], [-0.925, 2.311, -13.164], [-10.081, 6.998, -13.082], [-3.915, 3.856, -13.163], [-5.462, 8.196, -12.458], [-4.37, 6.12, -12.033], [-9.408, 4.832, -11.707], [0.425, 7.163, -11.514], [-11.288, 6.376, -11.057], [-5.042, 4.03, -10.968], [1.556, 2.977, -10.608], [-2.481, 3.697, -10.765], [-6.852, 7.732, -10.468], [-1.614, 7.435, -10.183], [-0.199, 4.905, -10.495], [-1.565, 1.238, -10.066], [-7.172, 5.156, -10.301], [-8.472, 10.121, -10.225], [-4.163, 6.805, -9.417], [-10.171, 8.525, -8.031], [-6.148, 8.57, -8.056], [-1.824, 2.738, -8.047], [-3.877, 4.262, -8.117], [-5.86, 2.887, -7.965], [-7.977, 4.231, -8.101], [-0.034, 4.37, -8.011], [-8.117, 9.852, -7.859], [-8.019, 5.671, -6.015], [-6.015, 7.088, -6.015], [-4.01, 5.671, -6.015], [-2.005, 7.088, -6.015], [0.0, 0.0, -6.015], [-10.024, 7.088, -6.015], [0.0, 5.671, -6.015], [-2.005, 1.418, -6.015], [-6.015, 8.506, -4.01], [-8.019, 4.253, -4.01], [-6.015, 2.835, -4.01], [-4.01, 4.253, -4.01], [2.005, 2.835, -4.01], [-8.019, 9.924, -4.01], [-2.005, 2.835, -4.01], [0.0, 4.253, -4.01], [-8.019, 5.671, -2.005], [-6.015, 7.088, -2.005], [-4.01, 5.671, -2.005], [-2.005, 7.088, -2.005], [-12.029, 5.671, -2.005], [-10.024, 7.088, -2.005], [0.0, 5.671, -2.005], [-2.005, 1.418, -2.005], [-6.015, 8.506, 0.0], [-8.019, 4.253, 0.0], [-6.015, 2.835, 0.0], [-4.01, 4.253, 0.0], [2.005, 2.835, 0.0], [-8.019, 9.924, 0.0], [-2.005, 2.835, 0.0], [0.0, 4.253, 0.0], [-8.019, 5.671, 2.005], [-6.015, 7.088, 2.005], [-4.01, 5.671, 2.005], [-2.005, 7.088, 2.005], [0.0, 0.0, 2.005], [-10.024, 7.088, 2.005], [0.0, 5.671, 2.005], [-2.005, 1.418, 2.005], [-6.015, 8.506, 4.01], [-8.019, 4.253, 4.01], [-6.015, 2.835, 4.01], [-4.01, 4.253, 4.01], [-10.024, 8.506, 4.01], [-8.019, 9.924, 4.01], [-2.005, 2.835, 4.01], [0.0, 4.253, 4.01], [-8.019, 5.671, 6.015], [-6.015, 7.088, 6.015], [-4.01, 5.671, 6.015], [-2.005, 7.088, 6.015], [0.0, 0.0, 6.015], [-10.024, 7.088, 6.015], [0.0, 5.671, 6.015], [-2.005, 1.418, 6.015], [-7.991, 4.261, 8.006], [-4.032, 4.283, 8.033], [0.008, 4.398, 8.094], [-8.017, 10.054, 8.086], [-10.027, 8.627, 7.811], [-1.967, 2.935, 8.007], [-1.981, 8.478, 8.058], [-6.049, 8.613, 7.938], [-7.938, 5.815, 9.892], [2.048, 4.9, 10.126], [-4.046, 5.581, 10.154], [-2.117, 7.137, 10.156], [-5.957, 7.329, 10.068], [-10.309, 7.404, 10.057], [-2.313, 1.984, 10.293], [-9.624, 5.689, 11.636], [-0.277, 6.809, 11.731], [-6.09, 5.646, 11.937], [-0.296, 1.838, 11.684], [-2.007, 3.76, 12.004], [-7.771, 10.068, 12.006], [-5.789, 8.526, 12.204], [0.353, 4.526, 12.477], [-2.718, 8.216, 12.273], [2.067, 2.838, 12.219], [-4.532, 3.781, 12.189], [-7.901, 7.279, 12.816], [-1.997, 5.896, 13.165], [-8.007, 4.456, 12.799], [-4.456, 6.755, 13.531], [-11.441, 6.325, 13.578], [-2.867, 2.219, 13.655], [0.125, 5.837, 14.525], [-3.444, 4.533, 14.528], [-4.375, 8.946, 14.777], [-9.397, 7.247, 14.793], [2.584, 5.924, 14.897], [-7.275, 9.469, 14.926], [-0.3, 3.091, 15.062], [-1.624, 8.055, 15.066], [-6.651, 5.807, 15.316], [-2.902, 2.29, 16.171], [-3.943, 6.64, 16.105], [-9.199, 5.151, 16.483], [2.17, 3.834, 16.203], [-10.798, 7.076, 17.075], [0.32, 5.517, 17.113], [-4.703, 4.22, 17.027], [-5.7, 8.258, 17.064], [2.707, 6.207, 17.376], [-2.23, 4.877, 16.965], [-3.28, 9.132, 17.194], [-8.292, 7.612, 17.15], [-0.65, 3.037, 17.934], [-1.395, 7.353, 17.768], [-6.522, 5.883, 18.121], [-7.438, 10.158, 17.773], [2.038, 3.65, 19.187], [-3.029, 2.354, 19.396], [-3.889, 6.659, 19.166], [-9.024, 5.167, 19.459], [0.137, 0.897, 19.366], [-1.069, 5.227, 19.248], [-5.867, 3.689, 19.325], [-6.958, 8.148, 19.308], [-0.35, 3.11, 20.726], [-1.577, 7.281, 20.927], [-6.299, 5.966, 20.752], [-7.642, 10.12, 20.902], [-8.2, 7.548, 21.53], [2.771, 6.366, 21.594], [-2.212, 4.746, 21.514], [-3.242, 9.218, 21.538], [-10.726, 6.914, 21.593], [0.286, 5.578, 21.495], [-4.74, 4.1, 21.635], [-5.756, 8.46, 21.602], [2.102, 3.795, 22.087], [-3.035, 2.349, 22.415], [-3.941, 6.635, 22.091], [-9.005, 5.195, 22.482], [-7.548, 10.077, 23.788], [-0.41, 3.127, 23.682], [-1.488, 7.251, 23.819], [-6.413, 5.986, 23.794], [-9.464, 7.465, 23.765], [1.452, 5.782, 23.791], [-3.406, 4.625, 23.81], [-4.424, 8.621, 23.78]]}}], "notes_on_the_results": {"notes": ["in all of its cells the two crystals have mixed, so the interface isn't abrupt: the barrier there is that of the mixed layer found, and not of the contact's own crystal and face, and the interface energy includes the heat of that reaction, as far as this thin cell and short search let it go", "the search could add or remove atoms at the chemical potentials given, as if from a reservoir, and the interface energy includes what that gained; had the two crystals been their only source, with pure elements left over, the same cells would give −0.19 J/m², or less if those elements reacted in turn", "the calculated gap is 0.2 to 0.4 eV narrower than the measured one"]}, "run_times": ["structure search with the learned potential PET-MAD, 2 runs (178 to 191 atoms): 1,412 to 1,445 s each on 16 vCPUs (AMD EPYC).", "r²SCAN relaxation in our DFT code (178 atoms): 388 s on 16 vCPUs (AMD EPYC).", "r²SCAN single point in our DFT code (178 atoms): 630 s on 60 vCPUs (Intel Xeon).", "r²SCAN relaxation in our DFT code (191 atoms): 1,347 s on 60 vCPUs (AMD EPYC).", "r²SCAN single point in our DFT code (191 atoms): 227 s on 60 vCPUs (AMD EPYC)."]}